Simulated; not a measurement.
{"title": "HF breaking the Si–O back bond of (*O)₄Si, with a second HF as the proton's relay, on bare α-quartz SiO₂(0001), closed by siloxane bridges", "sort": "cleavage of a back bond", "process": "chemical etching, by neutral molecules or atoms in a vacuum, with no ions, light or solvent", "equation": "(*O)₄Si + HF(g) + HF(g) → (*O)₃SiF + *OH + HF(g)", "notation": "A star marks an atom that is bound to the rest of the solid, a dot a dangling bond, and (g) one molecule or atom in the gas.", "surface": "bare α-quartz SiO₂(0001), closed by siloxane bridges.", "molecules": ["HF, hydrogen fluoride"], "series": [{"series": "A molecule breaks one of a surface atom's bonds (the etchant: HF; the surface: bare α-quartz SiO₂(0001), closed by siloxane bridges; the site: 1; the bond: to *O (a back bond); the atom's end groups: none; the atom's bonds to the solid: 4)", "what_changes": "the proton's relay", "here": "HF"}, {"series": "A molecule breaks one of a surface atom's bonds (the etchant: HF; the proton's relay: HF; the surface: bare α-quartz SiO₂(0001), closed by siloxane bridges; the site: 1; the atom's end groups at first: none; the kind of bond: one to the solid; the earlier steps' gas: HF)", "what_changes": "the number of earlier steps on that atom", "here": "0, (*O)₄Si, bond to *O (a back bond)"}], "method": {"slab": "The slab was cut from the bulk crystal, with five planes of Si. Its lowest layers are held at the bulk's places, and their cut bonds are capped with OH. Its top was annealed with the learned potential PET-MAD-S 1.6, and r²SCAN+rVV10 then chose among several forms. For this record DFT relaxed all but the 56 held atoms of the slab's 126 (Si₃₅H₁₄O₇₇), in a periodic cell of 12.88 by 12.88 Å at 120° (1.44 nm²) that is 25 Å high. The cell's sides and the held atoms' places were set beforehand, with our DFT code, another plane-wave PAW code.", "dft": "Plane-wave PAW DFT in VASP 6.6.1, with a cutoff of 500 eV, the Γ point alone, Gaussian smearing of 0.01 eV and a dipole correction. Each gas is one molecule in a box, at the same cutoff. The PAW datasets are VASP's F_GW_new, H_GW, O_GW_new and Si, whose projectors are applied in real space on slabs. Structures were converged on r²SCAN+rVV10's own forces, to 0.03 eV/Å unless a doubt says otherwise, by our optimiser, in which a learned potential only chooses the next point. Each energy is then a single point from a fresh start, with its total moment held at a whole number. Where a closed shell on a slab had orbitals that polarise easily, or a narrow gap, a start with opposed moments was tried too, and a triplet if that won, if the gap was narrow or, in r²SCAN+rVV10, if one atom had filled and empty levels close together. A molecule with a small gap was tried at other total moments. Other methods began from r²SCAN+rVV10's moments, and on a slab kept an open shell's total. The lowest state is given, and that search can miss a lower one. The values in HSE06-D3(BJ), rev-vdW-DF2 and RPBE are such single points on r²SCAN+rVV10's structures, and not those methods' own minima or saddles. RPBE has no dispersion term, so can put a state that dispersion binds, as it does a large adsorbed molecule, far too high. Short launches in RPBE start each run, seed its spins, and print the charges of r²SCAN+rVV10's orbitals, which they then hold still. Their energies and forces, of which VASP can warn, aren't used. HSE06's exact exchange is on VASP's coarser grid (PRECFOCK = Fast), which by an estimate puts about 1% of such cases off by 0.02 to 0.05 eV, or over 10% of a small value.", "search": "Paths were searched with the potential PET-MAD (PET-MAD-S 1.6, learned from r²SCAN without spin), with D3(BJ) added. From 4 choices of reacting atoms it relaxed 158 poses with the bonds half made, tried to climb from 12 of them to saddles, and drove the bonds from 16 other starts, and found 3 paths, repeats included. 5 of the lowest paths were then tried in DFT. Each saddle has a negative curvature in DFT, and was followed down on both sides. A lower path, or another reaction altogether, may exist. Any barrier between the gas and the path's start wasn't searched for in DFT. Beside those counts, a second search from 26 new starts, with another learned potential, offered DFT two further paths. The lowest product was also sought by a second search, from new starts. Adsorbed forms were then sought again, by 236 relaxations on PET-MAD, this time also keeping those in which a proton passes to a base. DFT relaxed none of the new forms. ", "zero_point_terms": "They are harmonic, from the vibrations of 10 atoms at and around the reacting bonds, with all the others held. DFT's are from central differences of 0.03 Å, which soften the turning of an X–H, so that a free H₂'s or HF's reads up to about 200i cm⁻¹. "}, "known_errors": ["Where 17 saddles from the same search were set against experiments, mostly for small molecules on silicon and metals, r²SCAN+rVV10's energy from the gas was off by 0.38 eV on average (70% of their mean size), and too low in 16. Against seven measured activation energies of eliminations from silanes, halodisilanes and germanes in the gas, r²SCAN+rVV10 with zero-point terms was off by 0.18 eV on average (8%), and missed our mark on the changes between like reactions (0.28 eV off, or about 100% of their mean size). On those molecules ωB97M-V (7%) and CCSD(T) (5%) met our marks. The highest step of one atom's removal didn't predict the measured activation energies of eight whole etches of Si and SiO₂, and missed our mark. Three of those, all by halogens or their atoms, had a stage for which no path to a stable product was found, and the other five were off by 0.8 eV on average (about 80%). These checks, and any counts of repeated searches, are from calculations in our DFT code, another code. The quickest 26 of 28 steps that were searched afresh in both codes had the same sort of outcome, though in one a search found only a part of the path. Their r²SCAN+rVV10 barriers and other energies differed by a mean 0.018 eV (under 2%), and by at most 0.05 eV but for two reaction energies (0.13 and 0.28 eV), whose searches probably found different products. The other 2 weren't compared.", "In a random 44 steps with a whole barrier, a harder search from another seed moved that by a mean 0.04 eV (3%), and lowered no highest saddle by over 0.05 eV, but in two it found only a barrier 0.3 or 0.5 eV (5 or 48%) higher. Of eight with a partial or stray path, it lowered one by 1.05 eV (75% of those barriers' mean). Of 11 with no barrier, it gave a saddle in one. ", "Energies are electronic ones, extrapolated to no smearing, with no zero-point, thermal or entropy terms and no spin–orbit coupling. They hold for this slab and coverage, and the slab's size wasn't varied for this case.", "A lower adsorbed form may still lie nearby. "], "doubts": ["Some of these results are doubtful; see the notes after them."], "reacting_bonds": {"mechanism_searched": "The reacting Si atom gains F, and the O atom from which it parts gains H. The proton goes by way of a second HF, which takes it and gives up one of its own.", "site_and_mechanism": "by a relay", "bonds_to_form": ["Si64–F127", "F129–H128", "O62–H130"], "bonds_to_break": ["F127–H128", "F129–H130", "Si64–O62"]}, "outcome": "Two saddles were found on the path. On the way other bonds change, and later change back (in intermediate 1, O83–H130 formed). A proton is held on the way by the surface's own O, so the surface helps this path as a base or a relay would. The relay gives its proton to another of the atom's bridging O atoms, which delivers it at the highest saddle, without the relay. ", "values": [{"quantity": "barrier", "definition": "The energy of saddle 2 less that of the adsorbed complex. It's the path's largest rise from a minimum to a later saddle. The path itself starts 0.04 eV above the latter, and no barrier between those two was calculated.", "eV": {"r²SCAN+rVV10": 2.02, "HSE06-D3(BJ)": 2.16, "rev-vdW-DF2": 1.93, "RPBE": 2.16}, "agreement": "The slab's 3 methods with dispersion span 0.23 eV, or 11% of r²SCAN+rVV10's value.", "zero_point_term_to_add_eV": {"r²SCAN+rVV10": -0.04}}, {"quantity": "saddle's energy from the gas", "definition": "The energy of saddle 2 less that of the reactants apart. It's negative where the saddle lies below the gas's level.", "eV": {"r²SCAN+rVV10": 1.31, "HSE06-D3(BJ)": 1.56, "rev-vdW-DF2": 1.32, "RPBE": 1.98}, "agreement": "The slab's 3 methods with dispersion agree on the sign, and span 0.25 eV, or 19% of r²SCAN+rVV10's value. RPBE, without dispersion, has the same sign as r²SCAN+rVV10.", "zero_point_term_to_add_eV": {"r²SCAN+rVV10": 0.11}}, {"quantity": "reverse barrier", "definition": "The energy of saddle 2 less that of the path's end. It's the largest such rise on the way back from the path's end.", "eV": {"r²SCAN+rVV10": 2.65, "HSE06-D3(BJ)": 2.72, "rev-vdW-DF2": 2.55, "RPBE": 2.88}, "agreement": "The slab's 3 methods with dispersion span 0.17 eV, or 6% of r²SCAN+rVV10's value.", "zero_point_term_to_add_eV": {"r²SCAN+rVV10": -0.04}}, {"quantity": "adsorption energy", "definition": "The energy of the adsorbed complex less that of the reactants apart. It's negative where the gas binds, before it reacts. Only places near the reacting sites were searched.", "eV": {"r²SCAN+rVV10": -0.71, "HSE06-D3(BJ)": -0.6, "rev-vdW-DF2": -0.62, "RPBE": -0.18}, "agreement": "The slab's 3 methods with dispersion agree on the sign, and span 0.11 eV, or 15% of r²SCAN+rVV10's value. RPBE, without dispersion, has the same sign as r²SCAN+rVV10.", "zero_point_term_to_add_eV": {"r²SCAN+rVV10": 0.15}}, {"quantity": "reaction energy", "definition": "The energy of the products apart less that of the reactants apart. It's negative where the step releases energy. The surface after was relaxed from this path's end, and may not be in its lowest form.", "eV": {"r²SCAN+rVV10": -1.14, "HSE06-D3(BJ)": -1.0, "rev-vdW-DF2": -1.07, "RPBE": -0.88}, "agreement": "The slab's 3 methods with dispersion agree on the sign, and span 0.14 eV, or 12% of r²SCAN+rVV10's value. RPBE, without dispersion, has the same sign as r²SCAN+rVV10.", "zero_point_term_to_add_eV": {"r²SCAN+rVV10": 0.09}}, {"quantity": "reaction energy before anything leaves", "definition": "The energy of the path's end less that of the reactants apart.", "eV": {"r²SCAN+rVV10": -1.34, "HSE06-D3(BJ)": -1.16, "rev-vdW-DF2": -1.23, "RPBE": -0.89}, "agreement": "The slab's 3 methods with dispersion agree on the sign, and span 0.18 eV, or 13% of r²SCAN+rVV10's value. RPBE, without dispersion, has the same sign as r²SCAN+rVV10.", "zero_point_term_to_add_eV": {"r²SCAN+rVV10": 0.15}}, {"quantity": "desorption energy of what leaves", "definition": "The energy of the products apart less that of the path's end. It includes the surface's relaxation afterwards, and no barrier to it was searched for.", "eV": {"r²SCAN+rVV10": 0.21, "HSE06-D3(BJ)": 0.16, "rev-vdW-DF2": 0.16, "RPBE": 0.01}, "agreement": "The slab's 3 methods with dispersion agree on the sign, and span 0.05 eV, or 24% of r²SCAN+rVV10's value.", "zero_point_term_to_add_eV": {"r²SCAN+rVV10": -0.05}}], "rate_constants": {"about": "log₁₀ of rates in s⁻¹ over one saddle at one site, by harmonic transition-state theory. Each takes its method's energies, and r²SCAN+rVV10's quantum vibrations of the atoms that the zero-point terms cover, with those under 50 cm⁻¹ raised to that. The spread is that of the methods with dispersion. It isn't the whole error, since tunnelling, other paths, anharmonic motion and the other atoms' entropy are left out. None is given where a barrier is too low for the theory, or from a molecule that the method binds by under 3kT. They haven't been checked against measurements, and aren't rates of growth or etching.", "tables": [{"of": "From the adsorbed complex over saddle 2. The molecule can desorb instead, so this doesn't rank gases by how readily they react.", "rates": [{"celsius": 25, "log10_per_second": {"r²SCAN+rVV10": -21.6, "HSE06-D3(BJ)": -23.9, "rev-vdW-DF2": -20.1, "RPBE": null}, "spread_in_decades": 3.8}, {"celsius": 250, "log10_per_second": {"r²SCAN+rVV10": -7.2, "HSE06-D3(BJ)": -8.5, "rev-vdW-DF2": -6.3, "RPBE": null}, "spread_in_decades": 2.2}, {"celsius": 600, "log10_per_second": {"r²SCAN+rVV10": 0.4, "HSE06-D3(BJ)": -0.4, "rev-vdW-DF2": 0.9, "RPBE": null}, "spread_in_decades": 1.3}]}, {"of": "Backwards from the path's end over saddle 2. The molecule can desorb instead, so this doesn't rank gases by how readily they react.", "rates": [{"celsius": 25, "log10_per_second": {"r²SCAN+rVV10": -32.1, "HSE06-D3(BJ)": -33.2, "rev-vdW-DF2": -30.3, "RPBE": null}, "spread_in_decades": 2.9}, {"celsius": 250, "log10_per_second": {"r²SCAN+rVV10": -13.2, "HSE06-D3(BJ)": null, "rev-vdW-DF2": null, "RPBE": null}}]}]}, "notes": ["A separate search over sites and conformers found no product of this equation alone that lies more than 0.05 eV below this path's."], "states": {"about": "All of these are r²SCAN+rVV10's, unless a key names another method. An atom's number is its place in the cell, and a bonded neighbour is any atom within about 1.3 times the sum of the covalent radii, which at a saddle can be a mere contact. Energies count from the surface before the step, with any arriving gas far away. An imaginary wavenumber is from DFT's curvature along a direction that the optimiser's model gave, so its size is roughly a lower limit. Stiff vibrations are the harmonic ones above 1300 cm⁻¹, of the atoms around the reacting bonds alone. A slab's gap and edges are those of the whole thin slab at its k-points, surface states and underside included, so they aren't the material's own. Where a molecule has no bound empty level, its LUMO is a state of its box. The dipole is the whole cell's, and is positive where its positive end is on top. Bader's charges are from VASP's smooth valence density, in basins that critic2 found, and in tests lay up to 0.23 e from those of our DFT code (about 6% of Si's, and 10% of H's). ", "in_order": [{"state": "the surface before the step", "is": "a minimum", "lengths_Å": {"Si64–O62": 1.62}, "bonded_neighbours_Å": {"O62": "Si48 1.62, Si64 1.62", "Si64": "O71 1.60, O120 1.61, O83 1.61, O62 1.62"}, "bader_charges_e": {"O62": -1.63, "Si64": 3.24}, "gap_eV": {"r²SCAN+rVV10": 6.52, "HSE06-D3(BJ)": 7.71}, "band_edges_from_the_vacuum_eV": {"r²SCAN+rVV10": {"highest_filled": -8.78, "lowest_empty": -2.26}, "HSE06-D3(BJ)": {"highest_filled": -9.71, "lowest_empty": -2.0}}, "dipole_e_Å": -0.36, "angles_deg": {"Si64–O62–Si48": 132}}, {"state": "the first arriving gas", "is": "a molecule of HF", "lengths_Å": {"F127–H128": 0.92}, "stiff_vibrations_per_cm": [4055], "bonded_neighbours_Å": {"F127": "H128 0.92", "H128": "F127 0.92"}, "bader_charges_e": {"F127": -0.77, "H128": 0.77}, "homo_lumo_gap_eV": {"r²SCAN+rVV10": 9.72, "HSE06-D3(BJ)": 10.73}}, {"state": "the second arriving gas", "is": "a molecule of HF", "lengths_Å": {"F129–H130": 0.92}, "stiff_vibrations_per_cm": [4055], "bonded_neighbours_Å": {"F129": "H130 0.92", "H130": "F129 0.92"}, "bader_charges_e": {"F129": -0.77, "H130": 0.77}, "homo_lumo_gap_eV": {"r²SCAN+rVV10": 9.72, "HSE06-D3(BJ)": 10.73}}, {"state": "the adsorbed complex", "is": "a minimum off the path, the lowest that was found with the gas whole, which may lie at another site", "energy_eV": -0.71, "lengths_Å": {"F129–H128": 1.68, "F127–H128": 0.94, "F129–H130": 0.94, "H130–O123": 1.76, "F127–Si64": 2.99}, "stiff_vibrations_per_cm": [3597, 3724], "bonded_neighbours_Å": {"Si64": "O71 1.61, O83 1.61, O120 1.61, O62 1.63", "O123": "Si88 1.62, Si67 1.63", "F127": "H128 0.94", "H128": "F127 0.94", "F129": "H130 0.94", "H130": "F129 0.94"}, "bader_charges_e": {"Si64": 3.24, "O123": -1.62, "F127": -0.8, "H128": 0.79, "F129": -0.79, "H130": 0.78, "sum over the atoms from the gas": -0.03}, "gap_eV": {"r²SCAN+rVV10": 6.51, "HSE06-D3(BJ)": 7.71}, "dipole_e_Å": -0.71}, {"state": "the path's start", "is": "a minimum", "energy_eV": -0.67, "lengths_Å": {"Si64–F127": 3.13, "F129–H128": 1.71, "O62–H130": 4.18, "F127–H128": 0.94, "F129–H130": 0.94, "Si64–O62": 1.62}}, {"state": "saddle 1", "is": "a saddle", "energy_eV": 0.17, "lengths_Å": {"Si64–F127": 1.86, "F129–H128": 1.08, "O62–H130": 3.51, "F127–H128": 1.22, "F129–H130": 1.24, "Si64–O62": 1.71}, "angles_deg": {"H128–F127–Si64": 116, "O62–Si64–F127": 174, "F127–H128–F129": 157, "H130–F129–H128": 84, "F129–H130–O62": 148, "Si64–O62–H130": 39}, "imaginary_wavenumber_per_cm": 475, "stiff_vibrations_per_cm": [1371, 1735, 2179], "bonded_neighbours_Å": {"O62": "Si48 1.60, Si64 1.71", "Si64": "O71 1.61, O120 1.62, O62 1.71, O83 1.72, F127 1.86", "F127": "H128 1.22, Si64 1.86", "H128": "F129 1.08, F127 1.22", "F129": "H128 1.08, H130 1.24", "H130": "O83 1.12, F129 1.24"}, "bader_charges_e": {"O62": -1.62, "Si64": 3.27, "F127": -0.81, "H128": 0.75, "F129": -0.74, "H130": 0.71}, "gap_eV": {"r²SCAN+rVV10": 6.28, "HSE06-D3(BJ)": 7.46}, "dipole_e_Å": -0.38, "other_bonds_since_the_reactants": "O83–H130 formed"}, {"state": "intermediate 1", "is": "a minimum", "energy_eV": 0.12, "lengths_Å": {"Si64–F127": 1.73, "F129–H128": 0.97, "O62–H130": 3.37, "F127–H128": 1.51, "F129–H130": 1.5, "Si64–O62": 1.73}, "other_bonds_since_the_reactants": "O83–H130 formed"}, {"state": "saddle 2", "is": "a saddle", "energy_eV": 1.31, "lengths_Å": {"Si64–F127": 1.63, "F129–H128": 0.93, "O62–H130": 1.52, "F127–H128": 1.71, "F129–H130": 3.93, "Si64–O62": 2.04}, "angles_deg": {"H128–F127–Si64": 121, "O62–Si64–F127": 165, "F127–H128–F129": 155, "H130–F129–H128": 68, "F129–H130–O62": 124, "Si64–O62–H130": 65}, "imaginary_wavenumber_per_cm": 546, "stiff_vibrations_per_cm": [1484, 2442, 3777], "bonded_neighbours_Å": {"O62": "Si48 1.61, Si64 2.04", "Si64": "O120 1.60, O71 1.61, O83 1.74, O62 2.04, F127 1.63", "F127": "Si64 1.63", "H128": "F129 0.93", "F129": "H128 0.93", "H130": "O83 1.06"}, "bader_charges_e": {"O62": -1.55, "Si64": 3.26, "F127": -0.84, "H128": 0.8, "F129": -0.81, "H130": 0.66}, "gap_eV": {"r²SCAN+rVV10": 6.11, "HSE06-D3(BJ)": 7.28}, "dipole_e_Å": -0.49, "other_bonds_since_the_reactants": "O83–H130 formed"}, {"state": "the path's end", "is": "a minimum", "energy_eV": -1.34, "lengths_Å": {"Si64–F127": 1.59, "F129–H128": 0.93, "O62–H130": 0.97, "F127–H128": 1.91, "F129–H130": 6.61, "Si64–O62": 2.99}, "stiff_vibrations_per_cm": [3690, 3928], "bonded_neighbours_Å": {"O62": "H130 0.97, Si48 1.61", "Si64": "F127 1.59, O83 1.59, O71 1.60, O120 1.60", "F127": "Si64 1.59", "H128": "F129 0.93", "F129": "H128 0.93", "H130": "O62 0.97"}, "bader_charges_e": {"O62": -1.5, "Si64": 3.27, "F127": -0.84, "H128": 0.8, "F129": -0.81, "H130": 0.69}, "gap_eV": {"r²SCAN+rVV10": 6.25, "HSE06-D3(BJ)": 7.44}, "dipole_e_Å": -0.54}, {"state": "the surface after the step", "is": "a minimum", "lengths_Å": {"Si64–F127": 1.57, "O62–H130": 0.97, "Si64–O62": 3.05}, "stiff_vibrations_per_cm": [3685], "bonded_neighbours_Å": {"O62": "H130 0.97, Si48 1.61", "Si64": "F127 1.57, O83 1.60, O71 1.61, O120 1.61", "F127": "Si64 1.57", "H130": "O62 0.97"}, "bader_charges_e": {"O62": -1.49, "Si64": 3.27, "F127": -0.83, "H130": 0.68}, "gap_eV": {"r²SCAN+rVV10": 6.22, "HSE06-D3(BJ)": 7.41}, "band_edges_from_the_vacuum_eV": {"r²SCAN+rVV10": {"highest_filled": -8.66, "lowest_empty": -2.45}, "HSE06-D3(BJ)": {"highest_filled": -9.6, "lowest_empty": -2.19}}, "dipole_e_Å": -0.51}, {"state": "the leaving gas", "is": "a molecule of HF", "lengths_Å": {"F129–H128": 0.92}, "stiff_vibrations_per_cm": [4051], "bonded_neighbours_Å": {"H128": "F129 0.92", "F129": "H128 0.92"}, "bader_charges_e": {"H128": 0.75, "F129": -0.75}, "homo_lumo_gap_eV": {"r²SCAN+rVV10": 9.72, "HSE06-D3(BJ)": 10.73}}]}, "structures": {"about": "Positions in Å of the reacting groups and the atoms that hold them, with the vacuum along +z. The minima and saddles are r²SCAN+rVV10's. The slab is periodic in its plane, so two bonded atoms may be printed a cell apart.", "the path's start": "Si48 -2.74 3.08 10.71; O62 -1.51 3.44 11.70; Si64 -1.36 3.51 13.31; O71 -0.33 4.67 13.69; O83 -2.84 3.81 13.92; O120 -0.86 2.08 13.84; F127 -1.08 3.71 16.42; H128 -1.79 4.30 16.57; F129 -3.15 5.23 16.14; H130 -3.14 4.89 15.26", "saddle 1": "Si48 -2.73 3.08 10.77; O62 -1.67 3.40 11.92; Si64 -1.38 3.50 13.60; O71 -0.27 4.67 13.53; O83 -3.03 3.90 13.89; O120 -0.92 1.97 13.82; F127 -1.26 3.67 15.45; H128 -2.18 4.25 16.00; F129 -3.16 4.71 16.08; H130 -3.27 4.35 14.89", "saddle 2": "Si48 -2.70 3.09 10.76; O62 -1.67 3.59 11.89; Si64 -1.42 3.48 13.92; O71 -0.33 4.66 13.79; O83 -3.04 4.06 13.67; O120 -0.96 1.95 13.76; F127 -1.63 3.47 15.53; H128 -3.19 3.25 16.20; F129 -4.12 3.12 16.17; H130 -2.70 4.35 12.71", "the path's end": "Si48 -2.61 3.10 10.71; O62 -1.29 3.49 11.55; Si64 -1.25 3.52 14.53; O71 -0.28 4.66 13.97; O83 -2.78 3.81 14.19; O120 -0.83 2.07 13.97; F127 -1.11 3.49 16.11; H128 -2.69 2.75 16.90; F129 -3.52 2.36 16.78; H130 -0.50 3.79 11.08"}, "notes_on_the_results": {"doubts": ["Its highest filled level lies at its back.", "Another proposed path, which might be lower, came to nothing in DFT. What stays took another site."]}, "run_times": ["search for the lowest product with the learned potential PET-MAD and D3(BJ), 2 runs (128 to 130 atoms): 318 to 664 s each on 16 vCPUs (AMD EPYC).", "search for the step's paths with the learned potential PET-MAD and D3(BJ) (130 atoms): 4,955 s on 16 vCPUs (AMD EPYC).", "starts for a second search with the learned potential PET-MAD and D3(BJ) (130 atoms): 279 s on 8 vCPUs (AMD EPYC).", "searches for saddles and their ends with a learned potential, and not DFT (130 atoms): 31 s on one shared H100.", "single points on a second search's paths with the learned potential PET-MAD and D3(BJ) (130 atoms): 294 s on 4 vCPUs (AMD EPYC).", "first guesses at the step's saddles with the learned potential PET-MAD and D3(BJ) (128 atoms): 395 s on 16 vCPUs (AMD EPYC).", "relaxations with a learned potential, and not DFT (128 atoms): 36 s on one shared H100.", "checks of the proposed structures with the learned potential PET-MAD and D3(BJ) (128 atoms): 19 s on 8 vCPUs (Intel Xeon).", "search for adsorbed complexes with the learned potential PET-MAD and D3(BJ), 4 runs (130 atoms): 387 to 637 s each on 16 vCPUs (AMD EPYC, Intel Xeon).", "single points of a molecule or a capped cluster in HSE06-D3(BJ), ωB97M-V, r²SCAN+rVV10, in a triple-zeta basis, in PySCF (2 atoms): 10 s on 8 vCPUs (AMD EPYC).", "CCSD(T) of a molecule or a capped cluster in a triple-zeta basis, with MP2 in a quadruple-zeta one, in PySCF (2 atoms): 10 s on 8 vCPUs (AMD EPYC)."]}